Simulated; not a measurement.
{"formula": "Er2Zn(SO4)2(TeO3)2", "space_group": "P-1", "property": "elastic stiffness", "method": {"name": "r²SCAN, from the stresses under strains of about 1% with the atoms relaxed, at 0 K", "program": "our DFT code", "known_error": "In our tests of r²SCAN on semiconductors and insulators without moments, the bulk modulus was typically 6% from the measured one (167 crystals), and the shear modulus 4%, mostly too high (57)."}, "notes": ["The constants are the independent ones, in Voigt's notation, with x along a and y in the plane of a and b.", "The first three moduli are a polycrystal's, as Hill's means of Reuss's and Voigt's bounds, and they give the sound speeds and the Debye temperature. The hydrostatic bulk modulus is a single crystal's, in the limit of zero pressure. The minimum conductivity is Cahill's estimate of what vibrations alone would carry in the same solid fully disordered, at high temperature, and isn't the crystal's.", "An elastically stable crystal can still have unstable vibrations.", "With 4f held in the core, any softening from those electrons' order or their response to a strain is left out. In our tests on 19 such crystals of trivalent lanthanides, eight of them elements, the bulk modulus was typically 4% from the measured one.", "The values leave out spin–orbit coupling.", "The remaining notes are on the crystal's structure and ground state.", "Er is calculated as trivalent, with its 4f electrons held in the core, so their moment and levels are left out. Its PAW file is pslibrary's, regenerated with an added f projector that was set by agreement with VASP.", "The gap in r²SCAN is usually too narrow, but the 4f levels that are left out, above all Pr's and Tb's, can really lie inside a wide gap, and make the real one narrower still.", "The ground state's values with spin–orbit coupling are our DFT code's without it, plus the changes that VASP finds in r²SCAN, since our DFT code can't add it with our PAW files that hold 4f electrons in the core."], "values": {"bulk_modulus_GPa": 53.7, "shear_modulus_GPa": 33.6, "young_modulus_GPa": 83.3, "poisson_ratio": 0.24, "elastically_stable": true, "elastic_constants_GPa": {"C11": 117, "C12": 22.8, "C13": 39.0, "C22": 110, "C23": 37.7, "C33": 84.3, "C44": 41.6, "C55": 42.6, "C66": 27.9, "C14": 5.7, "C15": -9.9, "C16": 16.8, "C24": 0.4, "C25": -9.5, "C26": -3.2, "C34": 7.8, "C35": -0.9, "C36": 11.3, "C45": 4.3, "C46": -3.0, "C56": 7.3}, "density_g_per_cm3": 5.59, "hydrostatic_bulk_modulus_GPa": 50.7, "bulk_modulus_bounds_GPa": [50.7, 56.7], "shear_modulus_bounds_GPa": [30.6, 36.5], "universal_anisotropy_index": 1.1, "bulk_over_shear_modulus": 1.6, "young_moduli_along_x_y_z_GPa": [88.1, 88.8, 59.1], "linear_compressibilities_along_x_y_z_per_TPa": [6.66, 5.14, 7.96], "longitudinal_sound_speed_km_per_s": 4.2, "transverse_sound_speed_km_per_s": 2.45, "mean_sound_speed_km_per_s": 2.72, "debye_temperature_K": 341, "minimum_lattice_thermal_conductivity_W_per_m_K": 0.9}, "structure": {"cell": {"a": 5.221, "b": 7.757, "c": 8.036, "alpha": 64.29, "beta": 73.23, "gamma": 85.42}, "sites": [["Er", "2i", 0.0774, 0.2521, 0.5178], ["Zn", "1a", 0, 0, 0], ["Te", "2i", 0.4848, 0.7249, 0.1632], ["S", "2i", 0.2411, 0.7542, 0.7475], ["O", "2i", 0.1079, 0.5919, 0.7502], ["O", "2i", 0.1349, 0.7699, 0.9304], ["O", "2i", 0.1788, 0.926, 0.5857], ["O", "2i", 0.2466, 0.559, 0.3967], ["O", "2i", 0.2486, 0.923, 0.1696], ["O", "2i", 0.2778, 0.1949, 0.7448], ["O", "2i", 0.4678, 0.2677, 0.2882]], "relaxed_in": "r²SCAN", "starting_structure": "a calculated one from the Materials Project"}, "ground_state": {"method": "r²SCAN", "program": "our DFT code", "energy_above_hull_meV_per_atom": 0, "magnetic_order_without_4f_moments": "none"}, "run_times": {"this_property": ["Our DFT code, r²SCAN relaxation in a fixed cell for the elastic constants, 13 runs (21 atoms, 80 k-points): from 18 s to 31 s (both of those: 6 steps) on 16 vCPUs, summing to 5.7 min."]}}